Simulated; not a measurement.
{"property": "cleavage", "host": "Hf", "host_structure": "hcp", "plane": "(0 0 0 1)", "series": ["The cleavage of hcp Hf", "The cleavage of hcp crystals on (0 0 0 1)"], "definition": "The work of separation is the energy to part the crystal at a cut, per unit area, and so is the sum of the two new faces' energies. The rigid one moves the two sides apart with no atom relaxed, and the traction is its slope with the opening. The cut is the one with the lowest relaxed work that was found in the plane's own cell, and the lowest work also counts any wider cell that was searched. Griffith's toughness is the stress intensity at which a sharp mode-I crack on this plane releases the lowest work, by anisotropic elasticity in plane strain. It is given as a range over the directions of the crack's front. It leaves out lattice trapping and plastic flow, so a ductile metal's real toughness is far higher. The z axis is the plane's normal, so a slab's upper face is (0 0 0 1).", "method": "r²SCAN in VASP 6.6.1 (a patched build), on 8 atoms that are 20.1 Å thick, in a cell of 3.19 × 3.19 Å at 60°, with about 12.5 Å of vacuum once they're apart. The learned potential PET-MAD ranked 1 cut of the plane's own cell, and searched the lowest for other forms, in 32 relaxations from shakes and bursts of heat. It searched 1 doubled cell and the 2×2 one likewise, for reconstructions and stepped cuts, in 179 more. r²SCAN then relaxed the starts that are listed, and every value and structure here is DFT's. No atom was added or removed, and a reconstruction of a longer period would be missed. Proposed forms in which a layer peels off, or a whole dense plane of a clean face slides onto other sites, were left out, since in a metastable crystal they begin another phase. The slab's middle, with 2 of its atoms, was held as in the crystal. The rest was relaxed on 121 k-points, and the energy is on 324 k-points, with Methfessel–Paxton smearing of 0.16 eV and, where its faces differ, a dipole correction. A relaxation had that only if the slab has a gap and its two vacuum levels differ by over 1 eV. The closed cell has the same points in the plane, and its cut was opened by lengthening its third vector, with fewer points along that as it opens, which can move the curve's tail by up to 3% of the work. All values are from plane waves to 600 eV and the PAW dataset Hf_sv_GW. Stresses were corrected for the basis's Pulay stress. Moments, parallel on each face, were tried on any d elements among the atoms that lose bonds. A magnetic state is given if it's over 4 meV lower, so where moments are just setting in, a traction can be too high by a few per cent of the peak. PBEsol, RPBE and r²SCAN+rVV10 repeated the key energies, and the traction at r²SCAN's peak, as single points on its structures, strained to their own lattices, but for r²SCAN+rVV10, which is on r²SCAN's. The other functionals had the starting moments of r²SCAN's magnetic states, and tried no others. Bader's charges are from critic2. Neighbours are listed out to 3.81 Å, or to 1.22 times the nearest one's distance if that is more, and gaps are those on the k-mesh. There is no spin–orbit coupling, zero-point motion or temperature.", "known_errors": "The main method missed its check against published measurements, most of them taken from abstracts or at second hand: Griffith's toughness was off by 64% (1.3 MPa√m) at the median of 12 measured planes of metallic crystals, and too low in 9, as plastic flow adds to the real one, and the order was right in 60% of the pairs whose measurements differ by over 30%. The plane of lowest toughness was one that is seen to cleave most readily in 36 of 47 crystals. In a sample of planes, a finer k-mesh or a thicker slab moved the work by under 1%, but by 3% where a face reconstructs deeply. Single points in a second code, our DFT code, on the same structures gave most works within 2%, and all within about 4%. With dispersion a slab still attracts its images: twice the vacuum raised such functionals' works by up to 0.013 J/m², which is 3% of a layered crystal's. A harder search of the wider cells was then added wherever a wider form competes, except in metallic elements, but such a plane may have a still lower one. The traction is that of the cut of the lowest rigid work, and on the learned potential another cut's peak is over 10% lower in 4% of planes.", "doubts": ["Some of these results are doubtful; see the notes after them."], "rigid_work_of_separation_J_per_m2": {"r2SCAN": 4.05, "PBEsol": 4.05, "RPBE": 3.49, "r2SCAN+rVV10": 4.47}, "relaxed_work_of_separation_J_per_m2": {"r2SCAN": 3.86, "PBEsol": 3.81, "RPBE": 3.27, "r2SCAN+rVV10": 4.28}, "agreement_on_the_lowest_work": "The methods span 1.01 J/m², or 27% of their mean size.", "peak_traction_GPa": {"r2SCAN": 21.5, "PBEsol": 20.5, "RPBE": 18.1, "r2SCAN+rVV10": 22.5}, "agreement_on_the_traction": "The methods span 4.4 GPa, or 21% of their mean size.", "opening_at_the_peak_r2SCAN_ang": 0.8, "Griffith_toughness_r2SCAN_MPa_sqrt_m": [0.83, 0.83], "stiffness_along_the_normal_r2SCAN_GPa": 206, "cut": {"bonds_broken_in_the_cell": "3 Hf–Hf of 3.12 Å", "outermost_atoms": "1 Hf on both faces", "gap_between_its_atomic_planes_ang": 2.52, "bonds_broken_per_nm2": 34.0, "rigid_work_per_broken_bond_r2SCAN_eV": 0.74}, "perfect_crystal_r2SCAN": {"space_group": "P6_3/mmc (194)", "conventional_cell_to_which_the_indices_refer": {"a_ang": 3.194, "c_ang": 5.037, "gamma": 120.0}, "atoms": [{"element": "Hf", "neighbours_ang": "6 Hf at 3.121, 6 Hf at 3.194", "bader_charge_e": 0.0}]}, "rigid_opening_r2SCAN": {"columns": ["opening_ang", "energy_J_per_m2", "traction_GPa", "largest_moment_muB"], "rows": ["0 | 0.0 | 0.06 | –", "0.15 | 0.064 | 8.1 | –", "0.3 | 0.232 | 14.0 | –", "0.45 | 0.474 | 17.9 | –", "0.6 | 0.761 | 20.3 | –", "0.8 | 1.182 | 21.5 | –", "1.05 | 1.716 | 20.6 | –", "1.4 | 2.387 | 17.6 | –", "1.9 | 3.109 | 11.3 | 0.27", "2.6 | 3.663 | 5.26 | 0.38", "3.6 | 3.974 | 1.48 | 0.44", "apart | 4.05 | – | 0.47"]}, "starts_on_the_coarser_mesh_r2SCAN": [{"start": "the rigid cut", "work_J_per_m2": 3.9}, {"start": "a trial of moments", "work_J_per_m2": 3.86, "ended": "as the one given"}, {"start": "a shake of the best", "work_J_per_m2": 3.86}], "relaxed_slab_r2SCAN": {"work_function_eV": 4.24, "moment_muB_per_cell": 1.72, "outermost_atoms_of_either_face": [{"element": "Hf", "depth_ang": 0.0, "moved_outwards_ang": -0.08, "moved_sideways_ang": 0.0, "neighbours_ang": "3 Hf at 3.009, 6 Hf at 3.194", "bader_charge_e": -0.15, "moment_muB": 0.43}, {"element": "Hf", "depth_ang": 2.38, "moved_outwards_ang": 0.06, "moved_sideways_ang": 0.0, "neighbours_ang": "3 Hf at 3.009, 9 Hf at 3.192", "bader_charge_e": 0.19, "moment_muB": -0.03}], "structure": {"cell_ang": [[3.194, 0.0, 0.0], [1.597, 2.766, 0.0], [0.0, 0.0, 30.1]], "atoms_ang": ["Hf -1.597 -0.922 6.335", "Hf -1.597 0.922 8.713", "Hf -1.597 -0.922 11.315", "Hf -1.597 0.922 13.805", "Hf -1.597 -0.922 16.324", "Hf -1.597 0.922 18.814", "Hf -1.597 -0.922 21.416", "Hf -1.597 0.922 23.794"]}}, "notes_on_the_results": {"doubts": ["From either of two starts, a single point for PBEsol's value kept under half the moments of the state that it repeats, so it may be another magnetic state's.", "From either of two starts, a single point for RPBE's value kept under half the moments of the state that it repeats, so it may be another magnetic state's.", "r²SCAN gave the host's atoms at the faces moments of up to 0.47 μB, though the crystal isn't a magnet. It tends to overstate metals' magnetism."]}, "run_times": ["r²SCAN relaxation of the crystal, in VASP (2 atoms): 469 s on 16 vCPUs (AMD EPYC).", "a search of cuts and their faces on the learned potential PET-MAD (8 atoms): 60 s on 16 vCPUs (AMD EPYC).", "r²SCAN relaxation of a slab, in VASP, 3 runs (8 atoms): 334 to 1,153 s each on 16 vCPUs (AMD EPYC).", "r²SCAN relaxation of a slab, from a shake, in VASP (8 atoms): 2,507 s on 16 vCPUs (AMD EPYC).", "r²SCAN single point of the closed cell, in VASP (8 atoms): 253 s on 16 vCPUs (AMD EPYC).", "r²SCAN single point of a slab, in VASP, 3 runs (8 atoms): 788 to 863 s each on 16 vCPUs (AMD EPYC, Intel Xeon).", "r²SCAN single point of a partly opened cut, in VASP, 10 runs (8 atoms): 343 to 1,601 s each on 16 vCPUs (AMD EPYC, Intel Xeon).", "PBEsol relaxation of the crystal, in VASP (2 atoms): 74 s on 16 vCPUs (AMD EPYC).", "PBEsol single point of the closed cell, in VASP (8 atoms): 97 s on 16 vCPUs (AMD EPYC).", "PBEsol single point of a slab, in VASP, 4 runs (8 atoms): 362 to 556 s each on 16 vCPUs (AMD EPYC, Intel Xeon).", "PBEsol single point of a partly opened cut, in VASP (8 atoms): 257 s on 16 vCPUs (AMD EPYC).", "RPBE relaxation of the crystal, in VASP (2 atoms): 74 s on 16 vCPUs (AMD EPYC).", "RPBE single point of the closed cell, in VASP (8 atoms): 102 s on 16 vCPUs (AMD EPYC).", "RPBE single point of a slab, in VASP, 4 runs (8 atoms): 397 to 487 s each on 16 vCPUs (AMD EPYC, Intel Xeon).", "RPBE single point of a partly opened cut, in VASP (8 atoms): 230 s on 16 vCPUs (AMD EPYC).", "r²SCAN+rVV10 single point of the closed cell, in VASP (8 atoms): 200 s on 16 vCPUs (AMD EPYC).", "r²SCAN+rVV10 single point of a slab, in VASP, 4 runs (8 atoms): 826 to 1,211 s each on 16 vCPUs (AMD EPYC, Intel Xeon).", "r²SCAN+rVV10 single point of a partly opened cut, in VASP (8 atoms): 643 s on 16 vCPUs (AMD EPYC).", "a search of faces in a wider cell on the learned potential PET-MAD, 2 runs (16 to 32 atoms): 87 to 331 s each on 16 vCPUs (AMD EPYC).", "r²SCAN phonons and stiffness of the unstrained crystal, in VASP (36 atoms): 7,077 s on 32 vCPUs (AMD EPYC)."]}